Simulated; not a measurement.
{"formula": "Ta3Nb3W2", "space_group": "Pmmm", "property": "relaxed structure and formation energy", "method": {"name": "r²SCAN", "program": "dft", "known_error": "On alloys and other crystals with few anions or none in our tests, it missed measured formation enthalpies by 0.05 eV per atom and volumes by 1.5% on average. Its competing phases and elements may have used any of our builds. Put on one zero, their energies agreed within 0.13 meV per atom in nine of ten, but about one magnetic run in fifty ended in another state."}, "notes": ["A learned potential took the relaxation's first steps, and DFT finished it. No distortion of lower symmetry was looked for, except any that an order of spins or orbitals brings, so the crystal may be unstable against one.", "The values with spin–orbit coupling rest on a further run, with no atom moved. All the others leave it out.", "The hull is built from a list of measured and predicted phases of these elements, in the same method. Most of those were relaxed by a learned potential and then loosely by DFT, which in a few left the potential's cell as it was.", "In our tests the cohesive energies of 22 transition metals missed by 0.4 eV per atom on average, and a compound carries its elements' errors in proportion.", "The states at the Fermi level are averaged over about 0.1 eV.", "A label such as Ta1 counts that element's sites, in the structure's order.", "The formation energy is relative to bcc Ta, bcc Nb and bcc W.", "Our list of phases has no other structure of this formula, so none was compared."], "structure": {"cell": {"a": 4.593, "b": 4.634, "c": 6.526}, "sites": [["Ta", "1a", 0, 0, 0], ["Ta", "1c", 0, 0, 0.5], ["Ta", "1f", 0.5, 0.5, 0], ["Nb", "1h", 0.5, 0.5, 0.5], ["Nb", "2r", 0, 0.5, 0.251], ["W", "2s", 0.5, 0, 0.25]], "relaxed_in": "r²SCAN", "before_relaxation": {"source": "a calculated one from the Alexandria database", "space_group": "Pmmm", "cell": {"a": 4.61, "b": 4.64, "c": 6.573}, "sites": [["Ta", "1a", 0, 0, 0], ["Ta", "1c", 0, 0, 0.5], ["Ta", "1f", 0.5, 0.5, 0], ["Nb", "1h", 0.5, 0.5, 0.5], ["Nb", "2r", 0, 0.5, 0.2507], ["W", "2s", 0.5, 0, 0.2496]]}}, "values": {"formation_energy_eV_per_atom": -0.03, "energy_above_hull_meV_per_atom": 26, "cohesive_energy_eV_per_atom": 7.42, "band_gap_eV": 0.0, "states_at_fermi_level_per_eV_per_atom": 1.07, "unenhanced_sommerfeld_coefficient_mJ_per_K2_per_mol_of_atoms": 2.53, "density_g_per_cm3": 14.22, "volume_Å3_per_atom": 17.36, "magnetic_order": "none", "formation_energy_with_spin_orbit_eV_per_atom": -0.028, "band_gap_with_spin_orbit_eV": 0.0, "states_at_fermi_level_with_spin_orbit_per_eV_per_atom": 1.1, "dimensions_of_bonding": 3, "is_polar": false, "nearest_neighbours_Å": {"Nb–Nb": 2.81, "Ta–Nb": 2.82, "Ta–W": 2.82}, "neighbours": {"Ta1": "4 W at 2.82 Å, 4 Nb at 2.84 Å and 6 Ta at 3.26 Å", "Ta2": "4 W at 2.82 Å, 8 Nb (4 at 2.83 and 4 at 3.26 Å) and 2 Ta at 3.26 Å", "Ta3": "6 Nb (4 at 2.82 and 2 at 3.26 Å), 4 W at 2.83 Å and 4 Ta at 3.26 Å", "Nb1": "4 Nb at 2.81 Å, 4 W at 2.83 Å and 6 Ta at 3.26 Å", "Nb2": "4 Nb (2 at 2.81, 1 at 3.25 and 1 at 3.28 Å), 6 Ta (2 at 2.82, 2 at 2.83 and 2 at 2.84 Å) and 4 W at 3.26 Å", "W": "6 Ta (4 at 2.82 and 2 at 2.83 Å), 6 Nb (2 at 2.83 and 4 at 3.26 Å) and 2 W at 3.26 Å"}, "lowest_mixture_of_other_formulas": [{"formula": "Ta2W", "space_group": "I4/mmm", "share_of_atoms": 0.375, "formation_energy_eV_per_atom": -0.079, "structure_is_from": "Alexandria"}, {"formula": "Nb", "share_of_atoms": 0.375}, {"formula": "TaW", "space_group": "Imma", "share_of_atoms": 0.25, "formation_energy_eV_per_atom": -0.107, "structure_is_from": "OQMD"}], "energy_above_that_mixture_meV_per_atom": 26}, "notes_on_the_results": {"notes": ["The relaxed crystal is itself among the listed phases, one from Alexandria.", "No lower state came from starting with parallel or opposed spins."]}, "run_times": {"relaxation_and_ground_state": ["The learned potential PET-MAD, first guess at the structure, which DFT may not use (8 atoms): 17 s on 4 vCPUs (AMD EPYC).", "r²SCAN single point, 18 runs (8 atoms): from 7 s (240 k-points, light settings) to 23 s (240 k-points, spin-polarised, light settings) on 4 vCPUs (AMD EPYC), summing to 4.4 min.", "r²SCAN single point, 4 runs (16 atoms, spin-polarised, light settings): from 10 s (120 k-points) to 12 s (128 k-points) on 16 vCPUs (AMD EPYC), summing to 43 s.", "r²SCAN relaxation, 2 runs (8 atoms): 10 s (280 k-points, 6 steps) and 11 s (640 k-points, 5 steps) on 16 vCPUs (AMD EPYC).", "r²SCAN single point with band energies (8 atoms, 300 k-points, bands at 264 k-points): 10 s on 16 vCPUs (AMD EPYC).", "r²SCAN single point with density of states (8 atoms, 245 k-points, 1,960-point k-mesh for the density of states): 9 s on 16 vCPUs (AMD EPYC).", "r²SCAN+SOC single point with density of states (8 atoms, 245 k-points, 1,960-point k-mesh for the density of states): 39 s on 16 vCPUs (AMD EPYC).", "Together these used 51 vCPU-minutes."]}}